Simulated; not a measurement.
{"material": "amorphous Si₅₃B₃₃Zr₁₄ oxynitride with 37% N", "family": "silicate glasses and oxynitrides", "design": {"base": "Si", "second": "B", "second_percent": 33, "third": "Zr", "third_percent": 14, "fourth": null, "fourth_percent": 0, "nitrogen": 37}, "nominal_atomic_percent": {"B": 12.95, "N": 22.48, "O": 38.28, "Si": 20.8, "Zr": 5.49}, "method": "One cell of this glass, which learned potentials quenched from the melt and DFT then relaxed. One cell's values scatter about the glass's. Springs kept the hot anions from pairing. So fast a quench leaves more disorder than a real glass has, and the composition may really crystallise or unmix. VASP then calculated the cells in r²SCAN+rVV10 at one k-point, without spin. A cell counts as relaxed if no force is over 0.15 eV/Å. A learned potential proposes how the ions follow a strain or a field, and directions in which it slides are pinned. That can leave one cell's modulus a fifth too high. The moduli are Voigt's averages, an upper bound. Neighbours are counted within 1.32 times the cation's usual distance to its three nearest anions, and their means are over the cations. The mean bond length averages each kind of bond's median. The formation energy is from the elements' crystals and molecules, whose runs had their own cutoff and k-meshes, with no correction. The electrons' responses are plain r²SCAN's. The spectrum is of independent electrons on a finer mesh, with the empty bands raised by HSE06's shift. Tauc's line is fitted where α is 30,000 to 100,000 per cm, and no gap is given where it ends well below the cells' lowest transitions. The index is at 633 nm, from ε∞ in a finite field, with that spectrum's dispersion.", "check_against_measurements": {"summary": "Against measurements on dense films and bulk glasses of oxides and oxynitrides, this method's mean error, and its root-mean-square error in a change, were: density 1% low and 5% (45 cases); Young's modulus 18% low and 21% (29 cases); index 1% high and 3% (34 cases); dielectric constant κ 3% low and 37% (76 cases); Tauc gap 13% low and 23% (31 cases, and 1 with no value). Over amorphous materials of all sorts, they were 1% high and 2% for 50 bond lengths, and 1% high and 13% for 53 coordination numbers. No formation energy or thermal conductivity was compared.", "properties": {"density": {"bar": "met", "least_change_taken_as_resolved": "12%"}, "Young's modulus": {"bar": "missed, with an error in a change of 21% (23% among films), against a bar of 11% and 64% for predicting no change", "least_change_taken_as_resolved": "26%"}, "refractive index": {"bar": "missed, with an error in a change of 4.1% among films, against a bar of 3.5% and 19% for predicting no change", "least_change_taken_as_resolved": "7%"}, "dielectric constant κ": {"bar": "missed, with an error in a change of 37% (45% among films), against a bar of 15% and 90% for predicting no change", "least_change_taken_as_resolved": "57%"}, "Tauc gap": {"bar": "missed, with an error in a change of 23%, against a bar of 9% and 39% for predicting no change", "least_change_taken_as_resolved": "26%"}, "mean bond length": {"bar": "missed, with an error in a change of 2.7% among films, against a bar of 2% and 22% for predicting no change", "least_change_taken_as_resolved": "4%"}, "mean coordination number": {"bar": "missed, with an error in a change of 13% (15% among films), against a bar of 10% and 69% for predicting no change", "least_change_taken_as_resolved": "17%"}}}, "caution": "Some of these results are doubtful; see the notes after them.", "atoms_in_the_cell": {"B": 13, "N": 23, "O": 39, "Si": 21, "Zr": 6}, "density_g_per_cm3": 2.875, "youngs_modulus_gpa": 99.067, "mean_coordination": 3.875, "mean_bond_length_angstrom": 1.703, "formation_energy_ev_per_atom": -2.168, "static_dielectric_constant": 7.03, "refractive_index": 1.785, "tauc_gap_ev": 4.204, "bulk_modulus_gpa": 65.102, "shear_modulus_gpa": 39.742, "electronic_dielectric_constant": 3.1, "hse06_gap_between_levels_at_gamma_ev": 3.948, "failures": [], "structure_from_the_learned_potential": {"cubic_cell_side_angstrom": 10.866, "positions_angstrom": {"B": [[5.382, 6.031, 2.332], [3.56, 3.337, 9.485], [7.87, 2.997, 7.275], [6.698, 4.902, 6.949], [10.32, 5.838, 3.331], [5.421, 9.229, 10.004], [10.837, 7.53, 1.353], [5.824, 3.625, 2.843], [4.76, 3.422, 6.167], [4.088, 1.681, 7.443], [1.506, 0.054, 7.027], [7.961, 2.389, 2.628], [3.083, 6.737, 1.532]], "N": [[6.671, 5.581, 8.272], [4.721, 4.157, 9.901], [5.437, 8.73, 8.593], [7.841, 4.198, 6.469], [5.4, 4.537, 6.324], [4.023, 6.312, 8.309], [5.646, 7.192, 6.338], [1.314, 9.333, 4.308], [2.572, 10.089, 6.622], [4.516, 0.415, 7.843], [4.594, 3.367, 3.528], [8.826, 1.503, 9.811], [2.735, 4.942, 4.739], [10.532, 6.313, 1.971], [1.378, 0.346, 8.445], [6.884, 2.779, 8.361], [9.221, 4.908, 3.485], [2.289, 3.413, 10.257], [2.926, 6.514, 0.079], [3.976, 5.873, 2.35], [4.073, 2.274, 6.044], [10.221, 3.947, 10.862], [4.366, 10.123, 10.372]], "O": [[0.271, 3.71, 5.395], [3.608, 2.59, 8.359], [6.138, 1.309, 10.567], [6.615, 2.599, 2.487], [5.484, 10.667, 1.828], [6.193, 9.803, 6.152], [8.48, 2.069, 3.824], [1.265, 1.763, 1.394], [0.202, 2.981, 8.523], [10.75, 7.968, 6.767], [5.897, 7.27, 1.999], [7.566, 3.969, 10.578], [6.488, 8.878, 10.83], [5.584, 6.54, 10.43], [7.079, 0.009, 8.41], [0.345, 6.146, 4.349], [2.125, 10.327, 2.025], [0.162, 0.666, 3.495], [10.859, 8.716, 2.064], [8.182, 8.111, 6.573], [6.942, 8.509, 4.173], [0.542, 0.532, 6.115], [8.85, 2.091, 6.884], [3.953, 8.989, 4.333], [8.048, 6.714, 0.582], [2.503, 7.676, 6.072], [1.36, 5.718, 6.804], [2.403, 3.819, 2.112], [8.755, 2.632, 1.535], [2.404, 7.719, 2.187], [9.627, 9.784, 5.172], [3.825, 1.729, 0.864], [5.285, 0.784, 4.314], [2.699, 1.399, 3.737], [1.736, 7.823, 8.666], [0.395, 7.639, 0.033], [6.232, 4.939, 2.511], [9.613, 10.103, 7.803], [0.915, 5.502, 9.36]], "Si": [[6.616, 7.378, 0.533], [2.496, 2.709, 0.914], [2.668, 9.135, 5.282], [1.565, 0.85, 2.678], [5.798, 10.216, 7.673], [0.654, 3.918, 9.745], [6.445, 4.174, 9.333], [1.479, 8.974, 2.636], [4.188, 5.807, 9.953], [1.136, 5.052, 5.275], [4.923, 0.546, 0.509], [1.475, 6.84, 10.028], [5.614, 7.024, 8.076], [1.269, 7.314, 7.143], [6.794, 8.3, 5.756], [3.344, 4.52, 3.224], [4.14, 1.881, 4.322], [9.511, 9.036, 6.642], [7.186, 1.335, 9.321], [8.924, 2.87, 10.768], [0.135, 10.511, 4.756]], "Zr": [[3.893, 6.042, 6.246], [5.569, 9.863, 3.601], [9.189, 3.502, 5.015], [8.98, 5.114, 1.391], [2.981, 10.058, 8.732], [10.213, 1.163, 8.208]]}}, "structure_relaxed_by_dft": {"cubic_cell_side_angstrom": 10.87, "positions_angstrom": {"B": [[5.374, 6.047, 2.337], [3.574, 3.349, 9.482], [7.881, 2.994, 7.28], [6.722, 4.902, 6.94], [10.32, 5.806, 3.333], [5.422, 9.249, 10.005], [10.825, 7.522, 1.361], [5.827, 3.636, 2.844], [4.805, 3.439, 6.113], [4.097, 1.713, 7.428], [1.516, 0.066, 7.026], [7.972, 2.366, 2.631], [3.078, 6.743, 1.54]], "N": [[6.677, 5.586, 8.262], [4.734, 4.165, 9.923], [5.443, 8.754, 8.596], [7.868, 4.192, 6.476], [5.433, 4.563, 6.292], [4.02, 6.319, 8.323], [5.624, 7.211, 6.343], [1.303, 9.336, 4.318], [2.56, 10.075, 6.632], [4.523, 0.448, 7.833], [4.594, 3.367, 3.514], [8.828, 1.501, 9.811], [2.741, 4.941, 4.754], [10.509, 6.304, 1.978], [1.387, 0.368, 8.441], [6.895, 2.79, 8.368], [9.25, 4.839, 3.465], [2.298, 3.41, 10.258], [2.925, 6.523, 0.085], [3.973, 5.878, 2.356], [4.1, 2.296, 6.024], [10.23, 3.94, 10.867], [4.369, 10.145, 10.375]], "O": [[0.287, 3.684, 5.412], [3.624, 2.642, 8.329], [6.144, 1.314, 10.57], [6.633, 2.625, 2.481], [5.486, 10.677, 1.83], [6.197, 9.809, 6.148], [8.466, 2.033, 3.838], [1.27, 1.761, 1.38], [0.2, 2.983, 8.522], [10.746, 7.959, 6.766], [5.876, 7.293, 1.993], [7.583, 3.977, 10.591], [6.487, 8.899, 10.835], [5.593, 6.56, 10.428], [7.082, 0.024, 8.398], [0.332, 6.122, 4.362], [2.116, 10.327, 2.035], [0.156, 0.668, 3.496], [10.852, 8.708, 2.074], [8.173, 8.117, 6.591], [6.946, 8.486, 4.176], [0.543, 0.541, 6.112], [8.856, 2.065, 6.899], [3.951, 8.988, 4.338], [8.049, 6.74, 0.595], [2.482, 7.668, 6.067], [1.355, 5.708, 6.815], [2.388, 3.828, 2.115], [8.773, 2.581, 1.535], [2.393, 7.72, 2.196], [9.625, 9.793, 5.19], [3.841, 1.745, 0.878], [5.287, 0.77, 4.304], [2.697, 1.403, 3.734], [1.715, 7.821, 8.669], [0.383, 7.626, 0.041], [6.236, 4.96, 2.529], [9.628, 10.096, 7.825], [0.931, 5.495, 9.369]], "Si": [[6.615, 7.403, 0.534], [2.503, 2.719, 0.914], [2.663, 9.131, 5.289], [1.561, 0.856, 2.677], [5.795, 10.241, 7.665], [0.656, 3.913, 9.752], [6.458, 4.186, 9.339], [1.468, 8.972, 2.649], [4.191, 5.817, 9.967], [1.138, 5.036, 5.288], [4.928, 0.554, 0.511], [1.471, 6.844, 10.036], [5.614, 7.038, 8.087], [1.258, 7.304, 7.149], [6.787, 8.297, 5.764], [3.336, 4.523, 3.229], [4.149, 1.878, 4.314], [9.51, 9.032, 6.657], [7.19, 1.342, 9.321], [8.942, 2.855, 10.782], [0.128, 10.518, 4.762]], "Zr": [[3.895, 6.051, 6.256], [5.576, 9.848, 3.596], [9.209, 3.468, 5.018], [8.959, 5.118, 1.388], [2.983, 10.086, 8.736], [10.22, 1.161, 8.213]]}}, "notes_on_the_results": {"known_limit": "Over the 6 cells of amorphous Si₅₃B₃₃Zr₁₄ oxynitride with 37% N, 11 of the 79 B atoms have only two neighbours. The learned potential's fast quench often leaves such atoms, so boron's coordination here, and the properties that depend on it, needn't be a real glass's."}, "run_times": ["melt and quench on the learned potential PET-MAD-S 1.6 (with VASP's single points, to correct its pressure), 6 runs (99 to 102 atoms): 6,451 to 6,958 s each on 4 vCPUs (AMD EPYC).", "r²SCAN+rVV10 relaxation in VASP, 6 runs (99 to 102 atoms): 346 to 1,730 s each on 16 vCPUs (AMD EPYC, Intel Xeon).", "r²SCAN response to a field in VASP, 4 runs (99 to 102 atoms): 1,110 to 3,690 s each on 16 vCPUs (AMD EPYC, Intel Xeon).", "r²SCAN+rVV10 force constants in VASP, 4 runs (99 to 102 atoms): 607 to 1,785 s each on 16 vCPUs (AMD EPYC, Intel Xeon).", "r²SCAN+rVV10 elastic constants in VASP, 6 runs (99 to 102 atoms): 600 to 1,583 s each on 16 vCPUs (AMD EPYC, Intel Xeon).", "HSE06 levels in VASP, 4 runs (99 to 102 atoms): 147 to 277 s each on 16 vCPUs (AMD EPYC, Intel Xeon).", "r²SCAN optical spectrum in VASP, 4 runs (99 to 102 atoms): 580 to 742 s each on 16 vCPUs (AMD EPYC, Intel Xeon)."]}